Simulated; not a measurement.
{"formula": "CdFe2O4", "space_group": "Fd-3m", "property": "surface energy and band edges", "of": {"face": "(1 0 0)", "terminations": ["Cd, with 2 O at 0.94 Å beneath it as cut", "2 O, with 2 Fe at 0.14 Å beneath it as cut"]}, "method": {"name": "r²SCAN+U (U = 2.5 eV on Fe) on a slab", "program": "dft"}, "notes": ["The cut breaks 10.4 Fe–O (2.04 Å) and 5.2 Cd–O (2.15 Å) bonds per nm², for the two new faces together.", "The slab's two sides differ, so its energy and stress are their means, and any pair of numbers is in the order of the terminations.", "With a U, the d or f electrons at a face may have several states, and no other was sought.", "The slab is bare and stoichiometric. A learned potential (PET-OMat) chose its cut.", "The remaining notes are on the crystal's structure and ground state.", "In our tests on oxides, the gap in r²SCAN with a U missed measured ones by 0.5 eV on average, and was about as often too wide as too narrow.", "r²SCAN+U can choose the wrong magnetic order, or give one to a crystal that really has none."], "caution": "Some of these results are doubtful; see the notes after them.", "structure": {"origin_choice": 2, "cell": {"a": 8.733}, "sites": [["Cd", "8a", 0.125, 0.125, 0.125], ["Fe", "16d", 0.5, 0.5, 0.5], ["O", "32e", 0.2673, 0.2673, 0.2673]], "relaxed_in": "r²SCAN+U (U = 2.5 eV on Fe)", "starting_structure": "a calculated one from the Materials Project", "slab": {"atoms": 84, "thickness_A": 26.1, "surface_cell": {"a": 6.19, "b": 6.19, "gamma": 90.0}}}, "values": {"mean_surface_energy_J_per_m2": null, "ionisation_energy_eV": null, "electron_affinity_eV": null}, "ground_state": {"method": "r²SCAN+U", "program": "dft", "energy_above_hull_meV_per_atom": 15, "magnetic_order": "antiferromagnetic"}, "notes_on_the_results": {"notes": ["Those differ slightly, which adds to the error of any difference between the runs, and can by itself fail a check.", "As cut, the slab has an electric field inside, from a polar cut or from charge that passes between its sides, and it wasn't relaxed. Another termination of this face needn't have one. Such a field tilts a slab's levels, and makes its energy depend on its thickness. So its figures are unreliable, and none is given as a value.", "The remaining notes are on the crystal's structure and ground state.", "In its magnetic order, a distortion strains the crystal by up to 0.5%, which is averaged out in the structure that is given."], "on_the_method": {"known_error": "None applies, since it gives no value."}}, "run_times": {"this_property": ["The learned potential PET-OMat, first guess at the structure, which DFT may not use (28 atoms): 12 s on 4 vCPUs (Intel Xeon).", "The learned potential PET-OMat, screening and relaxations of candidate slabs, 5 runs: from 1.7 min (at most 96 atoms, 1 face) to 10 min (at most 184 atoms, 2 faces) on 16 vCPUs (AMD EPYC), summing to 23 min.", "r²SCAN+U single point, 21 runs (spin-polarised): from 23 s (28 atoms, 105 k-points) to 16 min (168 atoms, 4 k-points, cell with vacuum) on 16 vCPUs, summing to 1.8 h.", "r²SCAN+U single point, 4 runs (28 atoms, spin-polarised): from 17 s (48 k-points) to 59 s (40 k-points) on 4 vCPUs (AMD EPYC), summing to 2.7 min.", "r²SCAN+U single point, 3 runs (spin-polarised, cell with vacuum): from 15 min (112 atoms, 54 k-points) to 58 min (168 atoms, 30 k-points) on 32 vCPUs, summing to 98 min.", "r²SCAN+U relaxation in a fixed cell, 6 runs (spin-polarised, cell with vacuum): from 4.4 min (112 atoms, 4 k-points, 10 steps) to 77 min (168 atoms, 6 k-points, 15 steps) on 16 vCPUs (AMD EPYC), summing to 1.8 h.", "r²SCAN+U single point with band energies, 3 runs (spin-polarised, cell with vacuum): from 11 min (112 atoms, 15 k-points, bands at 17 k-points) to 28 min (168 atoms, 9 k-points, bands at 14 k-points) on 16 vCPUs (AMD EPYC), summing to 52 min.", "r²SCAN+U single point with band energies (28 atoms, 32 k-points, bands at 1 k-point, spin-polarised): 28 s on 4 vCPUs (AMD EPYC).", "HSE06 single point with band energies (28 atoms, 32 k-points, bands at 3 k-points, spin-polarised): 4.1 min on 16 vCPUs (AMD EPYC).", "HSE06 single point, 3 runs (spin-polarised, cell with vacuum): from 8.3 min (112 atoms, 2 k-points) to 17 min (112 atoms, 4 k-points) on 16 vCPUs (AMD EPYC), summing to 38 min.", "r²SCAN+U single point (84 atoms, 12 k-points, spin-polarised, cell with vacuum): 22 min on 16 vCPUs (AMD EPYC).", "Together these used 148 vCPU-hours.", "These runs were for 7 cuts of its faces together."]}}